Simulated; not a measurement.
{"formula": "Ba3Pt4Zn4", "space_group": "I-43m", "property": "electric field gradients and quadrupole couplings", "method": {"name": "r²SCAN", "program": "dft", "known_error": "These runs use's own PAW data, which differ from the ground state's."}, "notes": ["The gradients are for atoms at rest. Vzz is the tensor's principal value of largest size. A coupling is the size of eQVzz/h, for the isotope's tabulated quadrupole moment Q (Stone, IAEA, INDC(NDS)-0833, 2021).", "Spin–orbit coupling is left out, which can move the gradients at and beside Pt. In our tests it moved some heavy elements' by next to nothing, and Bi's in Bi₂Se₃ by over half.", "We haven't compared a gradient at Pt with measurement, so the known error doesn't cover it."], "caution": "Some of these results are doubtful; see the notes after them.", "structure": {"cell": {"a": 7.956}, "sites": [["Ba", "6b", 0, 0.5, 0.5], ["Pt", "8c", 0.1952, 0.1952, 0.1952], ["Zn", "8c", 0.3786, 0.3786, 0.3786]], "relaxed_in": "r²SCAN", "starting_structure": "a calculated one from the Alexandria database"}, "values": {"sites": {"Ba": {"Vzz_1e21_V_per_m2": -13.1, "asymmetry": 0.0, "isotope": "137Ba", "quadrupole_coupling_size_MHz": 74.7, "highest_NQR_line_MHz": 37.4}, "Pt": {"Vzz_1e21_V_per_m2": -27.9, "asymmetry": 0.0, "Vzz_axis": "along ⟨111⟩ (towards a neighbouring Zn)"}, "Zn": {"Vzz_1e21_V_per_m2": -1.75, "asymmetry": 0.0, "isotope": "67Zn", "quadrupole_coupling_size_MHz": 5.16, "highest_NQR_line_MHz": 1.55}}}, "ground_state": {"method": "r²SCAN", "program": "dft", "energy_above_hull_meV_per_atom": 36, "magnetic_order": "none"}, "notes_on_the_results": {"notes": ["Among the atoms of Pt, Vzz lies along 4 different directions.", "By Löwdin's projections in the DFT code, Pt's d orbitals hold 9.33 electrons, and dxy + dx²−y² − (dxz + dyz)/2 − dz² is +0.04, with z along the axis of Vzz. These counts move charge from anions to cations, so they compare only between sites with like neighbours, and to about 0.03 electron. A positive imbalance makes Vzz more positive, but uneven p orbitals, which aren't counted, often outweigh it.", "The gradient at Pt is what is left of large parts that cancel.", "At Ba and Zn, a coarser mesh of k-points may change the gradient by up to a quarter, or by 0.04 × 10²¹ V/m² where it is small."]}, "run_times": {"this_property": ["r²SCAN single point with electric field gradients (11 atoms, 9×9×9 k-mesh): 45 s on 4 vCPUs (Intel Xeon).", "r²SCAN single point with electric field gradients on a coarser k-mesh as a check (11 atoms, 7×7×7 k-mesh): 68 s on 4 vCPUs (Intel Xeon).", "r²SCAN single point (11 atoms, 7×7×7 k-mesh): 26 s on 4 vCPUs (AMD EPYC).", "Together these used 9.3 vCPU-minutes."]}}